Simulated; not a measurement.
{"formula": "ScTi2", "space_group": "Pmmn", "property": "relaxed structure and formation energy", "method": {"name": "r²SCAN", "program": "dft", "known_error": "On alloys and other crystals with few anions or none in our tests, it missed measured formation enthalpies by 0.05 eV per atom and volumes by 1.5% on average. Its competing phases and elements may have used any of our builds. Put on one zero, their energies agreed within 0.13 meV per atom in nine of ten, but about one magnetic run in fifty ended in another state."}, "notes": ["A learned potential took the relaxation's first steps, and DFT finished it. No distortion of lower symmetry was looked for, except any that an order of spins or orbitals brings, so the crystal may be unstable against one.", "The hull is built from a list of measured and predicted phases of these elements, in the same method. Most of those were relaxed by a learned potential and then loosely by DFT, which in a few left the potential's cell as it was.", "In our tests the cohesive energies of 22 transition metals missed by 0.4 eV per atom on average, and a compound carries its elements' errors in proportion.", "The states at the Fermi level are averaged over about 0.1 eV.", "A label such as Ti1 counts that element's sites, in the structure's order.", "The formation energy is relative to hcp Sc (ferromagnetic in r²SCAN, unlike the real metal; the moments lower that metal by about 40 meV per Sc atom) and ω-Ti (lower in r²SCAN than its usual form)."], "caution": "Some of these results are doubtful; see the notes after them.", "structure": {"origin_choice": 2, "cell": {"a": 4.789, "b": 9.151, "c": 5.366}, "sites": [["Sc", "4e", 0.25, 0.0849, 0.0931], ["Ti", "2a", 0.25, 0.25, 0.5944], ["Ti", "2b", 0.25, 0.75, 0.1052], ["Ti", "4e", 0.25, 0.5906, 0.5724]], "relaxed_in": "r²SCAN", "before_relaxation": {"source": "a calculated one from the Open Quantum Materials Database", "space_group": "Pmmn", "origin_choice": 2, "cell": {"a": 4.71, "b": 9.129, "c": 5.284}, "sites": [["Sc", "4e", 0.25, 0.0856, 0.0896], ["Ti", "2a", 0.25, 0.25, 0.5897], ["Ti", "2b", 0.25, 0.75, 0.1061], ["Ti", "4e", 0.25, 0.5921, 0.5675]]}}, "values": {"formation_energy_eV_per_atom": 0.082, "energy_above_hull_meV_per_atom": 82, "cohesive_energy_eV_per_atom": 4.38, "band_gap_eV": 0.0, "states_at_fermi_level_per_eV_per_atom": 0.69, "unenhanced_sommerfeld_coefficient_mJ_per_K2_per_mol_of_atoms": 1.62, "density_g_per_cm3": 3.97, "volume_Å3_per_atom": 19.6, "magnetic_order": "ferrimagnetic", "kind_of_order_is_decided_in_this_method": false, "net_moment_μB_per_formula_unit": 0.21, "dimensions_of_bonding": 3, "is_polar": false, "nearest_neighbours_Å": {"Ti–Ti": 2.89, "Sc–Ti": 2.99}, "neighbours": {"Sc": "9 Ti at 2.99 to 3.22 Å and 3 Sc at 3.02 Å [anticuboctahedron]", "Ti1": "8 Ti (2 at 2.89, 4 at 2.94 and 2 at 3.12 Å) and 4 Sc (2 at 3.07 and 2 at 3.09 Å) [anticuboctahedron]", "Ti2": "6 Ti (2 at 2.89, 2 at 2.90 and 2 at 3.21 Å) and 6 Sc (4 at 3.02 and 2 at 3.07 Å) [anticuboctahedron]", "Ti3": "8 Ti at 2.90 to 3.21 Å and 4 Sc (2 at 2.99, 1 at 3.03 and 1 at 3.22 Å) [anticuboctahedron]"}, "lowest_mixture_of_other_formulas": [{"formula": "Ti", "share_of_atoms": 0.667}, {"formula": "Sc", "share_of_atoms": 0.333}], "energy_above_that_mixture_meV_per_atom": 82}, "notes_on_the_results": {"notes": ["Another order lies about as low in the rougher runs, and the net moment is small, so the kind of order isn't decided.", "Another structure of this formula, one from OQMD in space group Cmcm, lies 23 meV per atom below the crystal. That structure has a formation energy of 0.058 eV per atom and 19.7 Å³ per atom, and is listed with 6 atoms in its primitive cell. On its own mesh of k-points, that structure's gap is zero in r²SCAN.", "DFT often gives a metal weak moments that the real one lacks, so this one's may not be real."]}, "run_times": {"relaxation_and_ground_state": ["The learned potential PET-MAD, first guess at the structure, which DFT may not use (12 atoms): 10 s on 4 vCPUs (AMD EPYC).", "r²SCAN single point, 4 runs (12 atoms, spin-polarised): from 71 s (48 k-points) to 12 min (144 k-points, light settings) on 4 vCPUs (Intel Xeon), summing to 21 min.", "r²SCAN relaxation, 4 runs (12 atoms, 180 k-points): from 22 s (6 steps) to 69 s (spin-polarised, 5 steps) on 16 vCPUs (Intel Xeon), summing to 2.6 min.", "r²SCAN single point, 9 runs (12 atoms, 144 k-points, light settings): from 20 s to 2.1 min (spin-polarised) on 4 vCPUs (Intel Xeon), summing to 10 min.", "r²SCAN single point, 3 runs (12 atoms, 392 k-points): from 12 s to 68 s (spin-polarised) on 16 vCPUs (Intel Xeon), summing to 1.8 min.", "r²SCAN single point with band energies (12 atoms, 392 k-points, bands at 195 k-points, spin-polarised): 53 s on 16 vCPUs (Intel Xeon).", "Together these used 3.5 vCPU-hours."]}}